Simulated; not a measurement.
{"formula": "CoNi9Cu2", "space_group": "P4/mmm", "property": "Bader charges", "method": {"name": "r²SCAN, with Bader's analysis of the density", "program": "our DFT code", "known_error": "In our tests on over 100 crystals, our DFT code's and VASP's mean charges of an element differed by 0.01 e in the median, and by about 0.3 e at most, in perchlorates, where our DFT code's match a calculation with all the electrons."}, "notes": ["A Bader charge is not an oxidation state: in a salt it's usually smaller, and in an alloy it also counts how the atoms share the space.", "Our own script averages the atoms' charges, and gives any maximum of the density on a bond between two like atoms of a non-metal or metalloid to those atoms.", "Electrons between the atoms, as in an electride, count as an atom's unless the density has a maximum there.", "The remaining notes are on the crystal's structure and ground state.", "r²SCAN puts the magnetic metals Cr, Fe and Co too low in energy beside many of their compounds, so one that has been made can seem unstable, most of all where that element is among its competing phases.", "r²SCAN can give a metal moments that are too large, or that the real one lacks, and can choose the wrong order."], "values": {"mean_charges_e": {"Co": 0.24, "Ni": -0.03, "Cu": 0.04}, "mean_basin_volumes_Å3": {"Co": 10.2, "Ni": 10.7, "Cu": 10.5}}, "structure": {"cell": {"a": 3.495, "c": 10.469}, "sites": [["Co", "1a", 0, 0, 0], ["Ni", "1c", 0.5, 0.5, 0], ["Ni", "2e", 0, 0.5, 0.5], ["Ni", "2h", 0.5, 0.5, 0.3325], ["Ni", "4i", 0, 0.5, 0.1638], ["Cu", "2g", 0, 0, 0.3332]], "relaxed_in": "r²SCAN", "starting_structure": "a calculated one from the Alexandria database"}, "ground_state": {"method": "r²SCAN", "program": "our DFT code", "energy_above_hull_meV_per_atom": 38, "magnetic_order": "ferromagnetic"}, "run_times": {"this_property": ["Our DFT code, r²SCAN single point with Bader charges (12 atoms, 726 k-points, spin-polarised): 70 s on 16 vCPUs (Intel Xeon)."]}}